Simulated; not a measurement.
{"formula": "AgCuF3", "space_group": "C2/m", "property": "relaxed structure and formation energy", "method": {"name": "r²SCAN+U (U = 3 eV on Cu)", "program": "dft", "known_error": "On oxides, oxysalts and halides of mono- and divalent Cu in our tests, each left out of the fit of its elements' energies, it missed measured formation enthalpies by 0.02 eV per atom on average. Its competing phases and elements may have used any of our builds. Put on one zero, their energies agreed within 0.13 meV per atom in nine of ten, but about one magnetic run in fifty ended in another state."}, "notes": ["The hull is built from a list of measured and predicted phases of these elements, in the same method. Most of those were relaxed by a learned potential and then loosely by DFT, which in a few left the potential's cell as it was.", "The energies of the metals with a U, and of O₂, F₂ and Cl₂, each have a shift that is fitted to measured formation enthalpies.", "A label such as F1 counts that element's sites, in the structure's order.", "The formation energy is relative to fcc Ag, Cu's fitted energy and F₂'s fitted energy.", "Its gap is called direct or indirect in the zone of the magnetic cell, which is twice as large as the crystal's primitive cell and folds its bands.", "In our tests on five chlorides and bromides, the gap in r²SCAN with a U was up to 1.5 eV too narrow. We have tested no fluoride, whose gap may be several eV too narrow.", "r²SCAN+U can choose the wrong magnetic order, or give one to a crystal that really has none.", "Where Cu is beyond divalent, the gap and the moments can be false: r²SCAN with a U gave both to LaCuO₃, whose films are paramagnetic metals (Wang et al., arXiv:2504.07369, 2025)."], "caution": "Some of these results are doubtful; see the notes after them.", "values": {"formation_energy_eV_per_atom": -1.592, "energy_above_hull_meV_per_atom": 15, "band_gap_eV": 1.72, "gap_is_direct": false, "least_direct_gap_eV": 1.75, "density_g_per_cm3": 5.91, "volume_Å3_per_atom": 12.83, "magnetic_order": "antiferromagnetic", "kind_of_order_is_decided_in_this_method": true, "net_moment_μB_per_formula_unit": 0.0, "dimensions_of_bonding": 3, "is_polar": false, "nearest_neighbours_Å": {"Cu–F": 1.88, "Ag–F": 2.39}, "neighbours": {"Ag": "5 F (2 at 2.39, 2 at 2.40 and 1 at 2.54 Å) and 1 Ag at 2.87 Å", "Cu": "6 F (4 at 1.88 to 1.95 and 2 at 2.25 to 2.36 Å) [CuF₆ octahedron, uneven bonds, angles 83 to 95°]", "F1": "3 Cu (2 at 1.95 and 1 at 2.36 Å, the nearest two 170° apart)", "F2": "1 Cu at 1.88 Å and 3 Ag (2 at 2.39 and 1 at 2.54 Å)", "F3": "2 Cu at 1.89 and 2.25 Å and 2 Ag at 2.40 Å"}, "shortest_distances_of_other_pairs_Å": {"Cu–Cu": 3.12, "Ag–Cu": 3.54}, "lowest_mixture_of_other_formulas": [{"formula": "Ag2CuF4", "space_group": "P2_1/c", "share_of_atoms": 0.7, "formation_energy_eV_per_atom": -1.491, "structure_is_from": "our own calculations"}, {"formula": "CuF2", "space_group": "P2_1/c", "share_of_atoms": 0.3, "formation_energy_eV_per_atom": -1.878, "structure_is_from": "the Materials Project"}], "energy_above_that_mixture_meV_per_atom": 15}, "structure": {"cell": {"a": 10.542, "b": 3.888, "c": 6.436, "beta": 103.32}, "sites": [["Ag", "4i", 0.1157, 0, 0.4177], ["Cu", "4i", 0.3716, 0, 0.0816], ["F", "4i", 0.1453, 0, 0.9287], ["F", "4i", 0.3462, 0, 0.361], ["F", "4i", 0.41, 0, 0.8081]], "relaxed_in": "r²SCAN+U (U = 3 eV on Cu)", "before_relaxation": {"source": "a calculated one from the Alexandria database", "space_group": "C2/m", "cell": {"a": 11.305, "b": 3.838, "c": 6.502, "beta": 98.86}, "sites": [["Ag", "4i", 0.1152, 0, 0.4163], ["Cu", "4i", 0.3714, 0, 0.0824], ["F", "4i", 0.1391, 0, 0.9232], ["F", "4i", 0.3367, 0, 0.3597], ["F", "4i", 0.4135, 0, 0.8092]]}}, "notes_on_the_results": {"notes": ["DFT reaches this structure both by itself and after a learned potential has taken the relaxation's first steps. No distortion of lower symmetry was looked for, except any that an order of spins or orbitals brings, so the crystal may be unstable against one.", "Through its 5 F, Ag shares edges with 4 Ag, and corners with 7 Cu. Through its 6 F, Cu shares edges with 3 Cu, and corners with 7 Ag and 2 Cu (Cu–F–Cu 170°).", "Another structure of this formula, one from the Materials Project in space group P-1, lies 15 meV per atom below the crystal. That structure has a formation energy of −1.607 eV per atom and 12.4 Å³ per atom, and is listed with 20 atoms in its primitive cell. On its own mesh of k-points, that structure's gap is 2.1 eV in r²SCAN+U (a full calculation may find another magnetic order, and a gap that differs by about 1 eV). The Materials Project or the COD lists a sample in that space group.", "Occupations of the d shells' natural orbitals, out of 1 for each spin, with U = 3 eV on Cu: Cu, majority 1.00 × 2, 0.99 × 3 and minority 1.00 × 2, 0.99 × 2, 0.22.", "The electrons with a U may settle in several states, and this is the lowest that a search found in this cell."]}, "run_times": {"relaxation_and_ground_state": ["The learned potential PET-MAD, first guess at the structure, which DFT may not use (10 atoms): 15 s on 4 vCPUs (AMD EPYC).", "r²SCAN+U single point, 22 runs: from 6 s (10 atoms, 50 k-points, light settings) to 40 s (10 atoms, 162 k-points, spin-polarised, light settings) on 4 vCPUs (Intel Xeon), summing to 7.8 min.", "r²SCAN+U single point, 8 runs (spin-polarised): from 5 s (20 atoms, 30 k-points, light settings) to 27 s (20 atoms, 96 k-points, light settings) on 16 vCPUs, summing to 1.7 min.", "r²SCAN+U search for the lowest filling of the orbitals, 3 runs (spin-polarised, light settings): from 21 s (20 atoms, 12 k-points) to 68 s (10 atoms, 30 k-points) on 4 vCPUs (Intel Xeon), summing to 2.5 min.", "r²SCAN+U relaxation, 4 runs (spin-polarised): from 21 s (20 atoms, 36 k-points, 8 steps) to 66 s (20 atoms, 36 k-points, 7 steps) on 16 vCPUs, summing to 2.9 min.", "r²SCAN+U relaxation, 2 runs (10 atoms, spin-polarised): 18 s (50 k-points, 2 steps) and 38 s (45 k-points, 10 steps) on 4 vCPUs (Intel Xeon).", "r²SCAN+U single point with band energies, 2 runs (20 atoms, 150 k-points, spin-polarised): 24 s (bands at 14 k-points) and 59 s (bands at 142 k-points) on 16 vCPUs.", "Together these used 2.4 vCPU-hours."]}}